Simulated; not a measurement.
{"material": "amorphous Hf₀.₇Ge₀.₃O₂ on GaN", "family": "amorphous insulators on GaN and silicon carbide", "design": {"channel": "GaN", "host": "Hf", "guest": "Ge", "share": 0.3, "nitrogen": 0}, "what": "one cell of amorphous Hf₀.₇Ge₀.₃O₂", "formula": "Hf24Ge10O68", "method": "Quenched from the melt with the learned potential PET-MAD, which also gave the vibrations, and relaxed with its cell in r²SCAN (our DFT code). The gap with vibrations is from one snapshot, so its difference from the gap at rest is noisy. A gap is at Γ. It passes over one filled level for every 20 anions, and up to as many empty ones that are spread over fewer than ten atoms. The optical permittivity is from r²SCAN in VASP.", "check_against_measurements": {"summary": "Barriers for holes were compared with 18 photoemission values from three groups, mostly of simple oxides on GaN. A change of insulator within one group's values was 0.63 eV off, against 1.03 eV for predicting no change, but among the metal oxides alone it was hardly better than predicting no change. Barriers for electrons failed the same check (1.6 eV off, no better than no change), and oxynitrides, the interface's own dipole and the other properties are unchecked.", "properties": {"barrier for holes": {"bar": "missed, with an error in a change of 0.63 eV, where 0.5 was allowed and predicting no change gives 1.03", "least_change_taken_as_resolved": "0.65 eV"}}, "failed": {"barrier for electrons": "an error in a change of 1.63 eV, against a bar of 0.50 and 1.60 for predicting no change"}}, "known_limit": "Against 12 measured cases on GaN and SiC, ten of this method's conduction edges were within about 0.8 eV, as often high as low. MgO's was about 3 eV too low, and that of an oxide of Al and Ti 1.5 eV too high. So a change in the barrier for electrons between insulators was no better than predicting none.", "caveats": ["By our own rule, a cell is partly crystallised if its cations' strongest Bragg peak is over half a perfect crystal's. Glassy ones have 0.15 to 0.4 of it, and some lie between.", "The hybrid's gaps of these glasses can miss those of real films by about 2 eV either way. Silica's is 9.9 eV against a measured 8.9 (Afanas'ev and Stesmans, 2000), and MgO's barriers on GaN are 2.3 eV for holes and 0.1 for electrons, against a measured 1.2 and 2.8 (Supardan and colleagues, 2019)."], "quench_ps": 13.8, "partly_crystallised": false, "density_g_cm3": 7.615, "optical_permittivity_zz": 3.747, "gap_ev": {"r2scan": 4.269, "hse06": 5.391, "dielectric_dependent_pbe0": 6.31, "dielectric_dependent_pbe0_with_vibrations": 6.128}, "cations": {"Ge": {"anions_around": 4.5, "median_bond_angstrom": 1.787}, "Hf": {"anions_around": 6.333, "median_bond_angstrom": 2.114}}, "largest_force_left_ev_angstrom": 0.035, "structure_from_learned_potential": {"lattice_angstrom": [[11.019, 0.0, 0.0], [0.0, 11.019, 0.0], [0.0, 0.0, 11.019]], "sites_fractional": [["O", 0.2568, 0.5434, 0.6082], ["O", 0.1051, 0.782, 0.7584], ["O", 0.4746, 0.6723, 0.7183], ["O", 0.5874, 0.8353, 0.5041], ["Hf", 0.6727, 0.076, 0.0218], ["O", 0.3052, 0.9439, 0.3325], ["O", 0.3451, 0.2213, 0.9361], ["O", 0.66, 0.3987, 0.1676], ["O", 0.0641, 0.6473, 0.9809], ["Hf", 0.1834, 0.2119, 0.8501], ["Ge", 0.8215, 0.8295, 0.8897], ["Ge", 0.8066, 0.4025, 0.6233], ["O", 0.0481, 0.2998, 0.7505], ["O", 0.6813, 0.74, 0.2675], ["Ge", 0.4836, 0.2644, 0.8779], ["O", 0.0549, 0.5509, 0.7351], ["O", 0.7566, 0.5024, 0.9929], ["Ge", 0.5617, 0.4373, 0.4954], ["Hf", 0.9761, 0.0516, 0.9719], ["O", 0.844, 0.7391, 0.5215], ["O", 0.352, 0.5578, 0.3389], ["O", 0.9427, 0.4657, 0.5703], ["O", 0.8998, 0.6965, 0.1312], ["O", 0.7893, 0.9944, 0.9057], ["Hf", 0.4482, 0.8359, 0.6506], ["O", 0.2759, 0.5951, 0.8728], ["Hf", 0.8586, 0.7384, 0.3349], ["Hf", 0.6962, 0.2991, 0.3154], ["O", 0.1594, 0.3267, 0.2313], ["O", 0.1518, 0.6166, 0.1967], ["O", 0.8345, 0.0628, 0.6136], ["O", 0.7775, 0.1459, 0.3808], ["O", 0.3454, 0.8929, 0.7971], ["O", 0.1503, 0.478, 0.4141], ["Hf", 0.3857, 0.5244, 0.7466], ["Ge", 0.2569, 0.6161, 0.4638], ["O", 0.3403, 0.1862, 0.2865], ["Ge", 0.931, 0.1846, 0.6912], ["Hf", 0.0635, 0.7951, 0.1143], ["Hf", 0.5266, 0.72, 0.3854], ["Hf", 0.1234, 0.4035, 0.6103], ["O", 0.5983, 0.9247, 0.7059], ["Hf", 0.9416, 0.076, 0.4515], ["O", 0.9631, 0.8643, 0.9638], ["O", 0.0493, 0.9621, 0.5555], ["Hf", 0.5985, 0.8066, 0.1133], ["Hf", 0.3313, 0.9354, 0.9798], ["Hf", 0.1609, 0.8954, 0.4255], ["Hf", 0.0402, 0.4817, 0.2583], ["O", 0.4923, 0.4289, 0.8758], ["O", 0.844, 0.1748, 0.0292], ["O", 0.8075, 0.2824, 0.7266], ["O", 0.063, 0.9879, 0.1207], ["O", 0.2635, 0.3078, 0.5002], ["O", 0.4721, 0.4054, 0.6173], ["O", 0.8738, 0.6631, 0.8618], ["O", 0.8306, 0.8205, 0.7291], ["O", 0.7068, 0.3577, 0.5026], ["O", 0.244, 0.1233, 0.696], ["O", 0.0087, 0.0812, 0.7879], ["O", 0.0167, 0.828, 0.2929], ["O", 0.8, 0.9313, 0.3968], ["Hf", 0.3332, 0.6327, 0.15], ["Ge", 0.9002, 0.5942, 0.0052], ["O", 0.6099, 0.5727, 0.441], ["Hf", 0.307, 0.3646, 0.333], ["O", 0.5114, 0.3461, 0.373], ["O", 0.7501, 0.5365, 0.6835], ["O", 0.0921, 0.2001, 0.016], ["O", 0.9128, 0.5705, 0.3399], ["O", 0.4448, 0.1041, 0.4996], ["O", 0.5056, 0.6551, 0.039], ["O", 0.5232, 0.9558, 0.0195], ["O", 0.6073, 0.2434, 0.9752], ["O", 0.7045, 0.7723, 0.9771], ["O", 0.5465, 0.9781, 0.3067], ["O", 0.5085, 0.196, 0.7412], ["O", 0.7336, 0.9503, 0.1528], ["O", 0.6543, 0.1597, 0.1992], ["O", 0.0863, 0.0727, 0.3419], ["Ge", 0.4118, 0.0568, 0.3522], ["Hf", 0.8223, 0.3477, 0.0807], ["O", 0.2702, 0.3533, 0.7407], ["O", 0.3847, 0.7165, 0.4991], ["O", 0.9682, 0.4578, 0.0734], ["O", 0.1801, 0.0136, 0.899], ["Hf", 0.7368, 0.9039, 0.5967], ["O", 0.3031, 0.0517, 0.1072], ["Hf", 0.1717, 0.9469, 0.7172], ["Hf", 0.1695, 0.1361, 0.1817], ["Hf", 0.5606, 0.4861, 0.0381], ["Ge", 0.7025, 0.0235, 0.2954], ["O", 0.9909, 0.2259, 0.5431], ["O", 0.1414, 0.7194, 0.4555], ["O", 0.2787, 0.9063, 0.5753], ["O", 0.4415, 0.7583, 0.2261], ["Ge", 0.132, 0.6477, 0.8374], ["O", 0.2513, 0.7918, 0.0606], ["O", 0.8692, 0.3378, 0.2546], ["Hf", 0.8956, 0.6429, 0.6724], ["Hf", 0.3764, 0.2196, 0.619], ["O", 0.4038, 0.4631, 0.1325]]}, "structure_after_r2scan": {"lattice_angstrom": [[10.562, -0.209, -0.091], [-0.209, 11.144, -0.025], [-0.091, -0.025, 11.302]], "sites_fractional": [["O", 0.2559, 0.5389, 0.6063], ["O", 0.0924, 0.7728, 0.7522], ["O", 0.4842, 0.6718, 0.713], ["O", 0.5827, 0.8416, 0.5044], ["Hf", 0.6772, 0.0724, 0.0248], ["O", 0.3035, 0.9434, 0.34], ["O", 0.3664, 0.2037, 0.9263], ["O", 0.6458, 0.3945, 0.1681], ["O", 0.0655, 0.6436, 0.9794], ["Hf", 0.1913, 0.2071, 0.8488], ["Ge", 0.8162, 0.8236, 0.8891], ["Ge", 0.8104, 0.4056, 0.6201], ["O", 0.0504, 0.2988, 0.7571], ["O", 0.6823, 0.7461, 0.2743], ["Ge", 0.5042, 0.2658, 0.8684], ["O", 0.0486, 0.5444, 0.7432], ["O", 0.7431, 0.4957, 0.9919], ["Ge", 0.5678, 0.4479, 0.4918], ["Hf", 0.981, 0.046, 0.9695], ["O", 0.8473, 0.7443, 0.527], ["O", 0.3541, 0.5678, 0.341], ["O", 0.9519, 0.4639, 0.5637], ["O", 0.8913, 0.6909, 0.1231], ["O", 0.788, 0.9884, 0.9103], ["Hf", 0.4466, 0.8333, 0.6539], ["O", 0.2837, 0.5976, 0.8639], ["Hf", 0.8604, 0.7349, 0.3484], ["Hf", 0.6926, 0.3011, 0.3132], ["O", 0.15, 0.3227, 0.2324], ["O", 0.1415, 0.6187, 0.1976], ["O", 0.8314, 0.0687, 0.6127], ["O", 0.7811, 0.1539, 0.3811], ["O", 0.3409, 0.8855, 0.7995], ["O", 0.1494, 0.477, 0.4046], ["Hf", 0.3928, 0.5229, 0.7425], ["Ge", 0.2461, 0.6127, 0.4649], ["O", 0.3385, 0.1889, 0.2877], ["Ge", 0.9281, 0.186, 0.6938], ["Hf", 0.0581, 0.7923, 0.1145], ["Hf", 0.5186, 0.7238, 0.3872], ["Hf", 0.1233, 0.3932, 0.6131], ["O", 0.6011, 0.9274, 0.7061], ["Hf", 0.9475, 0.0833, 0.4551], ["O", 0.9663, 0.8592, 0.9604], ["O", 0.0452, 0.9613, 0.5547], ["Hf", 0.602, 0.8051, 0.1195], ["Hf", 0.3308, 0.9374, 0.9819], ["Hf", 0.1559, 0.8894, 0.4306], ["Hf", 0.027, 0.4752, 0.2536], ["O", 0.4934, 0.4271, 0.878], ["O", 0.8555, 0.1707, 0.0323], ["O", 0.8031, 0.2856, 0.7183], ["O", 0.0592, 0.9853, 0.1215], ["O", 0.2631, 0.3093, 0.4997], ["O", 0.4812, 0.4117, 0.6136], ["O", 0.8624, 0.6597, 0.8617], ["O", 0.8293, 0.8215, 0.7321], ["O", 0.7119, 0.3648, 0.494], ["O", 0.2492, 0.1195, 0.6968], ["O", 0.007, 0.0826, 0.7876], ["O", 0.0195, 0.8235, 0.292], ["O", 0.8069, 0.9387, 0.3985], ["Hf", 0.3266, 0.6342, 0.1557], ["Ge", 0.8935, 0.5887, 0.0014], ["O", 0.6143, 0.5857, 0.4435], ["Hf", 0.3031, 0.3692, 0.3324], ["O", 0.5081, 0.359, 0.3709], ["O", 0.7517, 0.5369, 0.6753], ["O", 0.1074, 0.1944, 0.0126], ["O", 0.9039, 0.569, 0.3361], ["O", 0.4494, 0.1159, 0.4953], ["O", 0.5025, 0.6497, 0.0528], ["O", 0.525, 0.9495, 0.0237], ["O", 0.631, 0.2446, 0.969], ["O", 0.6945, 0.7715, 0.9769], ["O", 0.5486, 0.9887, 0.3084], ["O", 0.5264, 0.2081, 0.7312], ["O", 0.74, 0.954, 0.1566], ["O", 0.6638, 0.1637, 0.1935], ["O", 0.0855, 0.0722, 0.3421], ["Ge", 0.4116, 0.063, 0.3535], ["Hf", 0.8057, 0.3388, 0.0747], ["O", 0.2809, 0.3485, 0.7388], ["O", 0.3759, 0.7194, 0.5022], ["O", 0.9598, 0.4538, 0.0691], ["O", 0.1785, 0.0109, 0.8966], ["Hf", 0.7399, 0.9053, 0.5971], ["O", 0.307, 0.0489, 0.1103], ["Hf", 0.1695, 0.9439, 0.718], ["Hf", 0.1701, 0.1341, 0.181], ["Hf", 0.5461, 0.4828, 0.0444], ["Ge", 0.7113, 0.0283, 0.2953], ["O", 0.0028, 0.229, 0.5523], ["O", 0.1264, 0.7147, 0.4662], ["O", 0.2783, 0.9066, 0.5801], ["O", 0.4395, 0.7654, 0.2279], ["Ge", 0.1323, 0.6456, 0.8386], ["O", 0.2512, 0.7924, 0.0609], ["O", 0.8665, 0.3422, 0.247], ["Hf", 0.9027, 0.6524, 0.6785], ["Hf", 0.3811, 0.2233, 0.616], ["O", 0.3834, 0.4612, 0.1386]]}, "run_times": ["r²SCAN and HSE06 on the channel's crystal in our DFT code (4 atoms): 11 s on 16 vCPUs (Intel Xeon).", "melt, quench and vibrations of the glass with PET-MAD, 6 runs (102 atoms): 838 to 933 s each on 4 vCPUs (Intel Xeon).", "r²SCAN relaxation of the glass in our DFT code, 6 runs (102 atoms): 213 to 309 s each on 16 vCPUs (AMD EPYC).", "levels of the glass in our DFT code, once with HSE06 and twice with dielectric-dependent PBE0, 6 runs (102 atoms): 456 to 827 s each on 16 vCPUs (AMD EPYC, Intel Xeon).", "melt and quench of the insulator on the channel with PET-MAD, 10 runs (288 atoms): 649 to 4,787 s each on 16 vCPUs (AMD EPYC, Intel Xeon).", "r²SCAN relaxation of the stack in our DFT code, 10 runs (378 atoms): 371 to 829 s each on 16 vCPUs (AMD EPYC, Intel Xeon)."]}